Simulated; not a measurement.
{"series": "Mg in the voids of amorphous alloys that are about half Co", "what_changes": "the other metal", "about": "These values are gathered from the members' own records, and the series may have further members that aren't given here. A pair of members is compared in the methods that have both. The methods disagree on it if two put it in opposite orders, each by more than any stated margin, and it's otherwise too close to tell if one is within that margin. Signs are counted likewise. A percentage is null where the mean size is within the margin. Agreement between methods doesn't show that they're right.", "quantities": [{"quantity": "the mean solution energy of an extra atom that was put into a void, against its element, in eV", "methods_and_checks": ["Plane-wave PAW DFT, on paths that a learned potential proposed, in cells of 100 to 120 atoms that learned potentials quenched. The other methods are single points on them, and PBEsol's and RPBE's are scaled to their own volumes. This missed its check. In 16 scored cases in glasses of metals alone, the main method's mean barrier was on average 48% from the measured activation energy of diffusion (Hahn et al., 1987; Dörner and Mehrer, 1991; Sharma et al., 1994; Faupel et al., 2003; Rigoni et al., 2024), and too low in all, where our mark was 20%. So these single hops' barriers and rates shouldn't be taken for those of long-range diffusion. Changes between guests in one glass were off by a mean of 0.18 eV, or 65% of their measured size, and 8 of the 8 over 0.3 eV had the right sign. Ag's mean barrier in CuZr was 32% over a doubtful measurement that we had set aside beforehand. No solution energy was checked. Sites differ, so in nitrides and carbides a case's mean solution energy has a standard error of about 0.24 eV (34% of its typical size), and its mean barrier one of 0.23 eV (18%). In other hosts those are 0.16 eV (26%) and 0.18 eV (16%)."]}, {"quantity": "the mean barrier of the lowest single hop that was found from where it came to rest, in eV", "methods_and_checks": ["Plane-wave PAW DFT, on paths that a learned potential proposed, in cells of 100 to 120 atoms that learned potentials quenched. The other methods are single points on them, and PBEsol's and RPBE's are scaled to their own volumes. This missed its check. In 16 scored cases in glasses of metals alone, the main method's mean barrier was on average 48% from the measured activation energy of diffusion (Hahn et al., 1987; Dörner and Mehrer, 1991; Sharma et al., 1994; Faupel et al., 2003; Rigoni et al., 2024), and too low in all, where our mark was 20%. So these single hops' barriers and rates shouldn't be taken for those of long-range diffusion. Changes between guests in one glass were off by a mean of 0.18 eV, or 65% of their measured size, and 8 of the 8 over 0.3 eV had the right sign. Ag's mean barrier in CuZr was 32% over a doubtful measurement that we had set aside beforehand. No solution energy was checked. Sites differ, so in nitrides and carbides a case's mean solution energy has a standard error of about 0.24 eV (34% of its typical size), and its mean barrier one of 0.23 eV (18%). In other hosts those are 0.16 eV (26%) and 0.18 eV (16%)."], "members": [{"member": "amorphous Co₅₀Ti₅₀"}, {"member": "amorphous Co₅₀Zr₅₀"}, {"member": "amorphous Co₅₀Ta₅₀"}, {"member": "amorphous Co₅₅W₄₅"}]}, {"quantity": "the mean energy at that hop's top, against the guest's element, in eV", "methods_and_checks": ["Plane-wave PAW DFT, on paths that a learned potential proposed, in cells of 100 to 120 atoms that learned potentials quenched. The other methods are single points on them, and PBEsol's and RPBE's are scaled to their own volumes. This missed its check. In 16 scored cases in glasses of metals alone, the main method's mean barrier was on average 48% from the measured activation energy of diffusion (Hahn et al., 1987; Dörner and Mehrer, 1991; Sharma et al., 1994; Faupel et al., 2003; Rigoni et al., 2024), and too low in all, where our mark was 20%. So these single hops' barriers and rates shouldn't be taken for those of long-range diffusion. Changes between guests in one glass were off by a mean of 0.18 eV, or 65% of their measured size, and 8 of the 8 over 0.3 eV had the right sign. Ag's mean barrier in CuZr was 32% over a doubtful measurement that we had set aside beforehand. No solution energy was checked. Sites differ, so in nitrides and carbides a case's mean solution energy has a standard error of about 0.24 eV (34% of its typical size), and its mean barrier one of 0.23 eV (18%). In other hosts those are 0.16 eV (26%) and 0.18 eV (16%)."], "members": [{"member": "amorphous Co₅₀Ti₅₀"}, {"member": "amorphous Co₅₀Zr₅₀"}, {"member": "amorphous Co₅₀Ta₅₀"}, {"member": "amorphous Co₅₅W₄₅"}]}]}